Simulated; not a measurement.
{"formula": "ZnInGa2", "space_group": "P2_1/m", "property": "Bader charges", "method": {"name": "r²SCAN, with Bader's analysis of the density", "program": "our DFT code", "known_error": "In our tests on over 100 crystals, our DFT code's and VASP's mean charges of an element differed by 0.01 e in the median, and by about 0.3 e at most, in perchlorates, where our DFT code's match a calculation with all the electrons."}, "notes": ["A Bader charge is not an oxidation state: in a salt it's usually smaller, and in an alloy it also counts how the atoms share the space.", "Our own script averages the atoms' charges, and gives any maximum of the density on a bond between two like atoms of a non-metal or metalloid to those atoms.", "Electrons between the atoms, as in an electride, count as an atom's unless the density has a maximum there."], "structure": {"cell": {"a": 4.07, "b": 8.201, "c": 4.921, "beta": 108.58}, "sites": [["Zn", "2e", 0.2549, 0.25, 0.4329], ["In", "2e", 0.9181, 0.25, 0.8617], ["Ga", "4f", 0.3351, 0.5338, 0.7164]], "relaxed_in": "r²SCAN", "starting_structure": "a calculated one from the Alexandria database"}, "values": {"mean_charges_e": {"Zn": -0.14, "In": 0.27, "Ga": -0.06}, "mean_basin_volumes_Å3": {"Zn": 16.3, "In": 22.5, "Ga": 19.5}}, "ground_state": {"method": "r²SCAN", "program": "our DFT code", "energy_above_hull_meV_per_atom": 89, "magnetic_order": "none"}, "run_times": {"this_property": ["Our DFT code, r²SCAN single point with Bader charges (8 atoms, 560 k-points): 15 s on 16 vCPUs (AMD EPYC)."]}}